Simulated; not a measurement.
{"material": "amorphous Al₂SiO₅", "defect": "Y in place of Al", "method": "These results are calculated by density functional theory, in the hybrid HSE06 unless a key names another functional. The film is modelled by 6 periodic cells, with no surface, which were chosen from 8 for a low energy, a wide gap and few dangling bonds. First the learned potential PET-MAD-S 1.6 quenched them from the melt at about 70 K/ps, with springs to keep hot anions from pairing. r²SCAN then aged each by keeping whichever of over 100 local disturbances lowered it, and r²SCAN+rVV10 relaxed it to zero stress. Plain r²SCAN then relaxed its atoms once more. Each site is a random Al atom of a cell. The film only relaxes about the defect, and isn't melted or annealed with it, so an impurity that was there during growth may be bonded otherwise. Our plane-wave PAW DFT code relaxed each charge at fixed volume and spin, first in r²SCAN (500 eV) from distorted starts and from the neighbouring charges' structures, and then in HSE06 (450 eV) from the best of those, at the k-point (¼, ¼, ¼), with Γ too for the band edges. Spin–orbit coupling and zero-point motion are left out. Charged cells have Kumagai and Oba's correction, and vertical levels that of Gake et al., both in our own code, with the film's dielectric constants from perturbation theory in r²SCAN, at Γ in one to three of its cells.", "known_error": "In our tests, mostly on vacancies, H and main-group guests in oxides and nitrides, a site's thermodynamic level in HSE06 moved by 0.05 eV in VASP at the same structures (root mean square), by 0.2 in a cell four times as large, and by 0.2 with 60% more starts, which moved a mean of six sites by 0.1. Most hardly moved, and a few by 1 eV or more. Those starts moved HSE06's vertical levels by 0.4 eV, and formation energies in both HSE06 and r²SCAN by 0.2, apart from two sites in Si₃N₄. Where we compared them, HSE06's gaps of such cells lay from about 1.5 eV under measured ones (SiO₂ and AlN) to about 1 over (Nb₂O₅), so whether a level near an edge is in a real film's gap isn't settled.", "check_against_measurements": "In HSE06, eleven vertical levels in amorphous oxides were 0.9 eV from measured absorption, photoemission and detrapping energies (root mean square), which misses our bar of 0.6, though an absorption also has the attraction that these leave out. The error in a change was 1.2 eV, against 2.1 for predicting none. HSE06's thermodynamic levels in two silicate glasses failed against redox potentials in melts: under 80% of pairs were in order, and changes were worse than predicting none. A melt compensates each charge and these cells don't, and the errors follow the defect's charge, by about 1 eV for each unit.", "warnings": ["Some of these results are doubtful; see the notes after them."], "definitions": "A level is the Fermi level at which two relaxed charges are equal in energy, whatever barrier lies between them. A vertical level keeps the atoms of its first charge, and has no attraction between electron and hole. Each method's edges are its own highest filled and lowest empty levels of the same cell with nothing added. They can be tail states, and they and the film's own traps can lie on the miscoordinated atoms that a fast quench leaves. U is the level at which a charge gains an electron less that at which it loses one. It is given only at sites where every carrier is on or beside the defect, and the spin on the Y changes in both steps with no bond between anions made or broken, so its mean needn't be the difference of the mean levels. A carrier counts as spread if under about half of it lies in a sphere of 15 atoms' volume. So small a cell can't hold a shallow, hydrogen-like state. A state with no unpaired electron is spin-restricted. Each method has its own state of each charge, which is the lowest that it found, except that one with a spread carrier has to be 0.7 eV lower to count, and one with a carrier trapped elsewhere 0.5 eV. Charges that weren't tried can be lower, as the film itself can trap further carriers. A bond is any contact within 0.45 Å of the covalent radii's sum that no third atom bridges at over 80°. Formation energies have the Fermi level at the method's own valence edge, and exchange atoms with hcp Y and fcc Al. They leave out what the glass itself gained, where undoing the defect shows a gain. If the Y held all the change, its formal valence would be the charge plus 3. An atom's spin or share is that in its Voronoi cell.", "charges_tried": ["+1", "0", "−1"], "site": "2 of 6", "place_angstrom": [1.14, 9.15, 8.44], "bonds_of_the_Al_that_was_there_in_r2scan": "O at 1.83, O at 1.84, O at 1.85, O at 1.90, O at 1.93 Å", "the_host_cells_atoms_by_number_of_bonds_in_r2scan": {"Al": {"4": 16, "5": 11, "6": 1}, "O": {"2": 30, "3": 38, "4": 2}, "Si": {"4": 13, "5": 1}}, "structure_before_relaxing_made_from_the_r2scan_host": {"lattice_angstrom": [[11.079, -0.088, 0.298], [-0.092, 10.997, 0.283], [0.301, 0.283, 11.0]], "positions_angstrom": {"Al1": [8.32, 9.48, 2.45], "Al2": [10.05, 2.22, 4.57], "Al3": [3.9, 4.94, 5.6], "Al4": [10.62, 6.99, 7.63], "Al5": [11.02, 3.93, 8.86], "Al6": [6.73, 7.76, 1.26], "Al7": [3.5, 9.99, 9.4], "Al8": [7.45, 3.25, 11.13], "Al9": [9.58, 10.1, 8.43], "Al10": [2.56, 9.08, 6.22], "Al11": [9.04, 7.84, 9.87], "Al12": [9.25, 2.22, 7.67], "Al13": [9.83, 6.77, 1.88], "Al14": [8.51, 3.86, 2.86], "Al15": [9.54, 1.32, 1.43], "Al16": [9.08, 5.54, 4.96], "Al17": [2.67, 10.23, 3.21], "Al18": [0.98, 4.23, 3.86], "Al19": [1.66, 1.98, 1.41], "Al20": [7.14, 1.62, 5.82], "Al21": [6.53, 9.28, 9.59], "Al22": [8.64, 0.31, 10.36], "Al23": [6.57, 4.61, 5.22], "Al24": [4.54, 7.04, 9.1], "Al25": [0.09, 7.11, 4.33], "Al26": [6.05, 2.32, 2.96], "Al27": [8.04, 5.15, 8.1], "O28": [1.95, 9.27, 10.18], "O29": [0.46, 5.68, 8.0], "O30": [9.19, 2.15, 3.0], "O31": [6.58, 2.79, 4.61], "O32": [3.12, 4.11, 4.31], "O33": [7.68, 5.02, 3.88], "O34": [10.85, 0.31, 4.79], "O35": [7.87, 5.13, 6.3], "O36": [8.77, 2.04, 11.02], "O37": [8.8, 9.84, 4.04], "O38": [9.01, 0.75, 8.56], "O39": [4.33, 9.93, 3.52], "O40": [2.69, 5.3, 6.7], "O41": [7.09, 3.27, 1.89], "O42": [9.29, 3.86, 8.23], "O43": [2.78, 7.23, 0.8], "O44": [4.39, 2.6, 2.6], "O45": [6.68, 2.18, 7.42], "O46": [2.12, 1.47, 8.75], "O47": [9.19, 9.67, 6.52], "O48": [2.08, 0.93, 2.95], "O49": [10.76, 4.17, 10.54], "O50": [5.41, 6.93, 7.6], "O51": [6.47, 0.67, 2.85], "O52": [2.1, 10.29, 4.94], "O53": [2.97, 2.56, 10.99], "O54": [4.42, 0.45, 9.49], "O55": [5.19, 3.97, 6.36], "O56": [4.92, 6.14, 10.51], "O57": [1.19, 8.13, 6.9], "O58": [0.13, 1.49, 0.96], "O59": [1.9, 1.23, 6.1], "O60": [2.02, 9.55, 1.78], "O61": [4.74, 0.02, 0.97], "O62": [0.26, 10.78, 8.01], "O63": [2.81, 6.72, 8.91], "O64": [0.75, 2.51, 4.41], "O65": [9.88, 6.75, 10.98], "O66": [11.14, 8.75, 4.73], "O67": [10.19, 6.49, 6.04], "O68": [4.82, 8.81, 9.49], "O69": [8.16, 4.76, 10.61], "O70": [8.91, 10.67, 1.36], "O71": [9.78, 6.63, 3.64], "O72": [10.52, 8.4, 8.78], "O73": [4.28, 3.05, 8.61], "O74": [5.27, 7.12, 1.75], "O75": [6.09, 2.35, 10.58], "O76": [10.08, 4.07, 4.4], "O77": [3.99, 8.23, 5.79], "O78": [9.46, 4.86, 1.74], "O79": [6.57, 9.38, 2.09], "O80": [3.86, 5.07, 1.9], "O81": [1.8, 3.55, 2.3], "O82": [0.22, 7.73, 1.23], "O83": [6.73, 8.28, 5.76], "O84": [7.4, 9.39, 8.09], "O85": [1.94, 4.03, 8.9], "O86": [8.38, 7.82, 1.85], "O87": [5.28, 6.05, 5.12], "O88": [7.28, 7.98, 10.51], "O89": [6.83, 10.92, 5.97], "O90": [6.76, 10.86, 10.44], "O91": [8.91, 6.65, 8.48], "O92": [9.09, 9.67, 10.1], "O93": [6.51, 4.49, 8.61], "O94": [1.26, 5.91, 4.01], "O95": [2.74, 9.84, 7.84], "O96": [8.93, 1.95, 5.95], "O97": [11.11, 2.34, 7.89], "Si98": [5.34, 7.43, 6.08], "Si99": [1.15, 1.21, 7.51], "Si100": [1.43, 0.9, 4.54], "Si101": [9.64, 5.13, 11.1], "Si102": [5.55, 0.85, 10.54], "Si103": [7.43, 9.55, 6.48], "Si104": [10.03, 9.82, 5.03], "Si105": [1.62, 8.35, 0.8], "Si106": [2.1, 5.53, 8.14], "Si107": [5.66, 3.39, 7.85], "Si108": [2.92, 2.74, 9.41], "Si109": [3.39, 3.83, 2.73], "Si110": [5.46, 10.49, 2.56], "Si111": [4.12, 6.33, 0.95], "Y112": [1.14, 9.15, 8.44]}}, "gap_in_hse06_ev": 5.74, "gap_in_r2scan_ev": 4.62, "levels": [{"charges": "+1/0", "above_valence_edge_in_hse06_ev": 0.82, "below_conduction_edge_in_hse06_ev": 4.92, "above_valence_edge_in_r2scan_ev": 0.13, "notes_on_hse06": ["Here a carrier lies mainly on the film's atoms beyond the defect's first neighbours at charge +1, in a trap that the film has anyway or that the defect made."]}, {"charges": "0/−1", "above_valence_edge_in_hse06_ev": 5.76, "below_conduction_edge_in_hse06_ev": -0.01, "above_valence_edge_in_r2scan_ev": 4.76, "notes_on_hse06": ["Here it lies above the conduction edge, so charge −1 is at best metastable."]}], "vertical_levels": [{"from_charge": "−1", "to_charge": "0", "above_valence_edge_in_hse06_ev": 4.6, "below_conduction_edge_in_hse06_ev": 1.15}], "gained_by_the_glass_itself_in_hse06_ev": 0.01, "gained_by_the_glass_itself_in_r2scan_ev": 0.01, "states_in_hse06": [{"charge": "+1", "unpaired_electrons": 1, "carriers": "some trapped elsewhere in the film", "lowest_of_the_charges_tried_at_fermi_levels": "below 0.82 eV", "formation_energy_in_r2scan_ev": -2.21, "correction_included_in_hse06_ev": 0.45, "bonds_of_the_added_Y": "O at 2.21, O at 2.24, O at 2.33, O at 2.37, O at 2.41, O at 2.47, O at 2.67 Å", "atoms_with_most_spin": [{"atom": "O71", "spin": 0.55, "from_the_added_atom_angstrom": 5.2, "bonds": "Al at 1.77, Al at 1.79 Å"}, {"atom": "O94", "spin": 0.43, "from_the_added_atom_angstrom": 6.1, "bonds": "Al at 1.75, Al at 1.75 Å"}], "other_minima": [{"uncorrected_energy_over_this_in_hse06_ev": 0.17, "unpaired_electrons": 1}, {"uncorrected_energy_over_this_in_hse06_ev": 1.04, "unpaired_electrons": 1}], "unpaired_electrons_tried_in_either_method": [1], "starts": {"HSE06": 4, "r²SCAN": 11}, "largest_force_ev_per_angstrom": 0.033, "relaxed_positions_of_atoms_that_moved_over_0.15_angstrom": {"Al4": [10.02, 6.69, 7.61], "Al5": [11.22, 3.91, 8.89], "Al7": [3.52, 10.2, 9.31], "Al9": [9.52, 10.11, 8.29], "Al11": [8.84, 7.89, 9.69], "Al13": [10.05, 6.91, 1.63], "Al16": [9.03, 5.23, 5.17], "Al17": [2.7, 10.25, 3.39], "Al21": [6.4, 9.38, 9.58], "Al24": [4.26, 7.16, 9.0], "Al25": [0.22, 7.24, 4.6], "Al27": [7.9, 4.87, 8.32], "O28": [2.44, 9.65, 10.63], "O29": [0.32, 5.75, 7.8], "O35": [7.82, 4.87, 6.44], "O37": [8.76, 9.98, 4.0], "O43": [3.02, 7.38, 1.17], "O46": [2.19, 1.15, 8.8], "O47": [9.03, 9.84, 6.47], "O49": [10.76, 4.34, 10.5], "O50": [5.19, 6.85, 7.58], "O51": [6.5, 0.68, 2.66], "O53": [3.01, 2.32, 11.01], "O54": [4.77, 0.42, 9.27], "O56": [4.6, 6.25, 10.39], "O57": [1.39, 7.62, 6.32], "O60": [1.76, 9.35, 2.3], "O61": [4.74, -0.16, 0.85], "O63": [2.44, 7.13, 8.68], "O65": [9.82, 6.85, 10.8], "O66": [11.0, 8.83, 4.96], "O67": [9.95, 6.5, 5.91], "O68": [4.76, 8.86, 9.36], "O71": [10.48, 6.77, 3.35], "O72": [10.17, 8.27, 8.31], "O73": [4.17, 2.86, 8.59], "O74": [5.56, 6.75, 1.64], "O78": [9.38, 5.04, 1.66], "O80": [3.84, 4.98, 1.77], "O82": [0.41, 7.83, 0.57], "O85": [1.82, 3.73, 8.98], "O86": [8.54, 7.85, 1.88], "O88": [7.27, 8.14, 10.51], "O89": [6.68, 10.93, 5.99], "O90": [6.92, 10.84, 10.51], "O91": [8.54, 6.5, 8.51], "O92": [9.42, 9.64, 10.06], "O93": [6.33, 4.34, 8.7], "O95": [2.56, 9.69, 7.93], "Si104": [9.93, 9.95, 5.05], "Si105": [1.87, 8.47, 1.0], "Si106": [1.79, 6.41, 7.38], "Si107": [5.52, 3.26, 7.85], "Si108": [2.82, 2.59, 9.43], "Y112": [0.84, 8.91, 9.3]}}, {"charge": "0", "unpaired_electrons": 0, "lowest_of_the_charges_tried_at_fermi_levels": "above 0.82 eV", "formation_energy_in_r2scan_ev": -2.08, "bonds_of_the_added_Y": "O at 2.20, O at 2.21, O at 2.23, O at 2.33, O at 2.42, O at 2.55, O at 2.99 Å", "unpaired_electrons_tried_in_either_method": [0], "starts": {"HSE06": 1, "r²SCAN": 12}, "largest_force_ev_per_angstrom": 0.02, "relaxed_positions_of_atoms_that_moved_over_0.15_angstrom": {"Al4": [10.08, 6.7, 7.64], "Al5": [11.23, 3.93, 8.89], "Al7": [3.54, 10.13, 9.48], "Al10": [2.61, 9.15, 6.37], "Al11": [8.87, 7.86, 9.74], "Al17": [2.73, 10.25, 3.45], "Al24": [4.37, 7.12, 9.11], "Al27": [7.92, 4.93, 8.12], "O28": [2.33, 9.52, 10.68], "O29": [0.38, 5.79, 7.91], "O39": [4.41, 10.05, 3.6], "O40": [2.74, 5.44, 6.74], "O43": [2.83, 7.16, 1.1], "O45": [6.54, 2.08, 7.38], "O46": [2.15, 1.21, 8.83], "O47": [9.08, 9.79, 6.45], "O51": [6.55, 0.69, 2.7], "O52": [2.1, 10.32, 5.11], "O53": [3.01, 2.38, 11.02], "O54": [4.69, 0.45, 9.37], "O56": [4.73, 6.17, 10.47], "O57": [1.42, 7.83, 6.79], "O60": [1.9, 9.29, 2.34], "O63": [2.57, 7.06, 8.89], "O65": [9.83, 6.82, 10.82], "O66": [11.11, 8.75, 4.94], "O67": [10.04, 6.46, 5.97], "O72": [10.14, 8.29, 8.36], "O73": [4.19, 2.9, 8.59], "O74": [5.4, 6.95, 1.71], "O78": [9.4, 4.98, 1.66], "O80": [3.98, 4.93, 1.88], "O82": [0.27, 7.75, 0.93], "O85": [1.84, 3.79, 8.96], "O91": [8.57, 6.5, 8.51], "O92": [9.33, 9.66, 10.05], "O93": [6.39, 4.34, 8.6], "O95": [2.68, 9.78, 8.01], "Si105": [1.76, 8.35, 1.08], "Si106": [1.87, 6.44, 7.55], "Si107": [5.53, 3.27, 7.81], "Y112": [0.96, 8.85, 9.08]}}, {"charge": "−1", "unpaired_electrons": 1, "carriers": "on or beside the defect", "formation_energy_in_r2scan_ev": 2.68, "correction_included_in_hse06_ev": 0.07, "bonds_of_the_added_Y": "O at 2.24, O at 2.33, O at 2.41, O at 2.42, O at 2.44, O at 2.63 Å", "atoms_with_most_spin": [{"atom": "Y112", "spin": 0.55}], "unpaired_electrons_tried_in_either_method": [1], "starts": {"HSE06": 1, "r²SCAN": 10}, "largest_force_ev_per_angstrom": 0.035, "relaxed_positions_of_atoms_that_moved_over_0.15_angstrom": {"Al4": [10.21, 6.78, 7.68], "Al5": [11.26, 3.96, 8.95], "Al9": [9.49, 10.12, 8.26], "Al10": [2.49, 9.07, 6.52], "Al11": [8.88, 7.85, 9.73], "Al17": [2.77, 10.14, 3.57], "Al18": [1.37, 4.16, 3.86], "Al19": [1.76, 1.84, 1.44], "Al25": [0.12, 7.09, 4.49], "Al26": [6.23, 2.27, 2.98], "Al27": [7.94, 4.97, 8.09], "O28": [2.5, 9.39, 10.86], "O33": [7.55, 5.17, 3.83], "O39": [4.47, 10.08, 3.68], "O43": [2.72, 6.82, 1.14], "O44": [4.52, 2.38, 2.76], "O45": [6.52, 2.07, 7.38], "O46": [2.15, 1.22, 8.79], "O47": [9.07, 9.77, 6.43], "O48": [2.12, 0.82, 3.07], "O51": [6.65, 0.63, 2.72], "O52": [2.1, 10.28, 5.21], "O53": [3.07, 2.27, 11.02], "O54": [4.65, 0.32, 9.42], "O57": [1.41, 7.63, 6.54], "O60": [2.1, 9.0, 2.52], "O62": [0.1, 10.83, 7.83], "O63": [2.79, 6.9, 8.69], "O65": [9.82, 6.85, 10.88], "O66": [11.1, 8.74, 4.9], "O67": [10.05, 6.45, 6.03], "O72": [10.2, 8.35, 8.41], "O73": [4.21, 2.88, 8.6], "O76": [9.77, 4.06, 4.35], "O77": [4.03, 8.37, 6.02], "O78": [9.4, 5.01, 1.71], "O80": [4.26, 4.79, 1.81], "O81": [2.03, 3.44, 2.26], "O82": [0.26, 7.84, 1.0], "O85": [1.85, 3.78, 9.08], "O90": [6.89, 10.85, 10.52], "O91": [8.65, 6.51, 8.51], "O92": [9.32, 9.68, 10.06], "O93": [6.43, 4.33, 8.61], "O95": [2.48, 9.7, 8.15], "Si105": [1.85, 8.18, 1.19], "Si106": [1.89, 6.37, 7.49], "Si107": [5.55, 3.27, 7.83], "Si108": [2.84, 2.6, 9.44], "Si109": [3.61, 3.66, 2.69], "Si111": [4.19, 6.16, 0.96], "Y112": [0.6, 9.34, 9.67]}}], "notes_on_the_results": {"warnings": ["HSE06 often shares a hole between two O in silica, as at five of our six sites of Al there, where spin resonance finds it on one."]}}